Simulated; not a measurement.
{"formula": "Cu2MgSnSe4", "space_group": "P-42m", "property": "quasiparticle band gap", "method": {"name": "G₀W₀ from HSE06 with the DFT code's correction for the incomplete basis, without phonons or spin–orbit coupling", "program": "The DFT code, with the basis correction from", "known_error": "In our tests on 40 compounds of Cu, G₀W₀ from HSE06 with the basis correction and the self-energy's diagonal alone missed 27 measured band gaps by 0.2 eV on average (by 5% in the median) and by 0.9 at worst, and was too wide in 20 and too narrow in 7. It lay from 0.15 eV above to 0.96 eV above the 13 measured optical gaps, which excitons can lower, and differed from them by 14% in the median. Spin–orbit coupling was included in 1 of those tests."}, "notes": ["Spin–orbit coupling on Sn can narrow the gap by tenths of an eV or more where its p or d states form a band edge, above all a degenerate one.", "The remaining notes are on the crystal's structure and ground state.", "r²SCAN puts Cu's and Ag's filled d levels too high, so such a compound's gap is typically 0.6 to 1.1 eV too narrow, and can close."], "structure": {"cell": {"a": 5.795, "c": 5.714}, "sites": [["Cu", "2e", 0.5, 0, 0], ["Mg", "1b", 0.5, 0.5, 0.5], ["Sn", "1c", 0, 0, 0.5], ["Se", "4n", 0.2518, 0.2518, 0.2259]], "relaxed_in": "r²SCAN", "starting_structure": "a calculated one from the Open Quantum Materials Database"}, "values": {"band_gap_eV": 0.79, "gap_type": "indirect", "valence_top_at": "Γ", "conduction_bottom_at": "A", "least_direct_gap_eV": 0.94, "least_direct_gap_at": "Γ", "numerical_error_eV": 0.25, "quasiparticle_weight_at_valence_top": 0.73, "quasiparticle_weight_at_conduction_bottom": 0.77, "gap_between_the_same_states_in_HSE06_eV": 0.46, "gap_between_the_same_states_with_bare_exchange_eV": 6.7, "band_gap_with_spin_orbit_eV": null}, "ground_state": {"method": "r²SCAN", "program": "dft", "energy_above_hull_meV_per_atom": 25, "band_gap_eV": 0.0, "band_gap_with_spin_orbit_eV": 0.0, "magnetic_order": "none"}, "notes_on_the_results": {"notes": ["On 128 k-points, with the screening and the empty bands cut off at 100 eV, G₀W₀'s gap is an unconverged 0.46 eV between the final edge states. Extrapolating the mesh, from 54 and 128 points, changes that by +0.04 eV. The DFT code's own correction for the incomplete basis, taken from two further runs on that finer mesh, one without it and one with it and with the program's own choice of bands and screening cutoff, changes it by +0.28 eV. The numerical error is about ±0.25 eV, mostly from the basis. The basis's share of that error isn't measured for this crystal, but is taken as 40% of the correction, and at least 0.25 eV.", "The compact d levels of Cu converge very slowly with the basis in GW, so where they form a band edge, the gap rests on the DFT code's correction for that basis, and may be off by a few tenths of an eV.", "The gap with spin–orbit coupling isn't given. The coupling's effect is taken from r²SCAN's band edges, and without a hybrid the crystal has hardly any gap.", "As is usual, this G₀W₀ takes only the self-energy's diagonal, and linearises the quasiparticle equation. The weights Z are from the runs without the basis correction.", "The DFT code gives the quasiparticle levels and their correction for the basis, and our own scripts extrapolate them in k-points and interpolate them onto a denser mesh of k-points."]}, "run_times": {"this_property": ["G₀W₀@HSE06 quasiparticle energies with their ground state (8 atoms, 32 k-points, 499 bands, 100 eV screening cutoff): 1.8 min on 4 vCPUs (AMD EPYC).", "G₀W₀@HSE06 quasiparticle energies with their ground state (8 atoms, 54 k-points, 499 bands, 100 eV screening cutoff): 52 s on 16 vCPUs (AMD EPYC).", "G₀W₀@HSE06 quasiparticle energies with their ground state (8 atoms, 128 k-points, 499 bands, 100 eV screening cutoff): 74 s on 60 vCPUs (Intel Xeon).", "r²SCAN single point with band energies, 2 runs (8 atoms, 250 k-points): 17 s (bands at 14 k-points) and 19 s (bands at 12 k-points) on 4 vCPUs (AMD EPYC).", "G₀W₀@HSE06 quasiparticle energies without the basis correction, with their ground state (8 atoms, 128 k-points, 499 bands, 100 eV screening cutoff): 5.7 min on 4 vCPUs (Intel Xeon).", "G₀W₀@HSE06 quasiparticle energies with the basis correction, with their ground state (8 atoms, 128 k-points, 322 bands, 100 eV screening cutoff): 4.6 min on 4 vCPUs (Intel Xeon).", "Together these used 2.3 vCPU-hours."]}}